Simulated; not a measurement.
{"formula": "MgGeP2", "space_group": "I-42d", "property": "point defect", "of": {"defect": "O on P's site"}, "method": {"name": "HSE06 supercell at one k-point, with the atoms held where r²SCAN left them after a search in PBEsol, and corrected for its size", "program": "VASP 6.6.1, with our DFT code for the band gap and the permittivities, and pydefect 0.10.1 for the correction", "known_error": "Twenty donors' levels were 0.13 eV from measured ones on average, but the eight deeper than 0.1 eV were 0.3 off and the worst 1.2."}, "notes": ["Charges from +1 to −1 were calculated, in a supercell of 48 atoms whose images lie 10.5 Å apart. There, at one mean-value k-point, away from Γ, VASP relaxed eleven defect structures with PBEsol, and then, with r²SCAN, the best at each charge that the defect held. A relaxation stops, often at its first step in the second functional, once it is predicted to gain under 4 meV more in the first or 8 meV in the second, and that gain is counted. One that runs out of steps may have up to 50 meV left. The size correction (after Kumagai and Oba) uses a static permittivity of 10.4 to 11.0 by axis.", "Only the nearest neighbours are listed, so longer bonds may be left out.", "The remaining notes are on the crystal's structure and ground state.", "The gap in r²SCAN is typically 20 to 30% too narrow, by our tests."], "values": {"host_band_gap_eV": 2.11, "stable_charges": [1, 0, -1], "transition_levels": [{"charges": "+1/0", "above_valence_band_eV": 0.51, "below_conduction_band_eV": 1.6}, {"charges": "0/-1", "above_valence_band_eV": 1.25, "below_conduction_band_eV": 0.86}]}, "structure": {"cell": {"a": 5.765, "c": 10.616}, "sites": [["Mg", "4a", 0, 0, 0], ["Ge", "4b", 0, 0, 0.5], ["P", "8d", 0.2804, 0.25, 0.125]], "relaxed_in": "r²SCAN", "starting_structure": "a calculated one from the Materials Project"}, "ground_state": {"method": "r²SCAN", "program": "our DFT code", "energy_above_hull_meV_per_atom": 4, "magnetic_order": "none"}, "notes_on_the_results": {"notes": ["VASP then ran HSE06 on three of the defect's structures and on the perfect cell, with the atoms held. Those are the states that were stable in r²SCAN or might become so, and the hybrid hasn't tested any other charge. The valence-band top is the perfect cell's highest level, moved by r²SCAN's step from its k-point to the true top, and the gap of 2.1 eV is HSE06's by our DFT code.", "As the Fermi level rises through the gap, the defect's charge goes from +1 to 0, then −1. (+1/0) lies 0.51 eV above the valence-band top and 1.60 eV below the conduction-band bottom. (0/−1) lies 1.25 eV above the valence-band top and 0.86 eV below the conduction-band bottom.", "Counting from the valence-band top, the study from r²SCAN's energies, in the same gap, has (+1/0) at 0.45 eV; (0/−1) at 1.24 eV.", "At a charge of +1, it has 2 Ge at 2.11 to 2.14 Å and 2 Mg at 2.21 Å, where P had 2 Ge at 2.33 Å and 2 Mg at 2.54 Å. At a charge of 0, with one unpaired electron and 52% of the atoms' spin on one Ge, it has 1 Ge at 1.86 Å and 2 Mg at 2.01 Å, where P had 2 Ge at 2.33 Å and 2 Mg at 2.54 Å (of which 1 Ge is now 3.16 Å away), and lies 0.7 Å off the site. At a charge of −1, it has 1 Ge at 1.84 Å and 2 Mg at 2.00 Å, where P had 2 Ge at 2.33 Å and 2 Mg at 2.54 Å (of which 1 Ge is now 3.08 Å away), and lies 0.9 Å off the site."]}, "run_times": {"this_property": ["Our DFT code, r²SCAN single point (8 atoms, 75 k-points): 6 s on 4 vCPUs (AMD EPYC).", "Our DFT code, HSE06 single point with band energies (8 atoms, 75 k-points, bands at 2 k-points): 31 s on 16 vCPUs (AMD EPYC).", "Our DFT code, r²SCAN single point with band energies (8 atoms, 5×5×5 k-mesh, bands at 4 k-points): 6 s on 4 vCPUs (AMD EPYC).", "Our DFT code, r²SCAN DFPT Γ-point phonons, permittivity and Born charges with their ground state (8 atoms, 5×5×5 k-mesh, further k-points of its own for the field's response): 55 s on 4 vCPUs (AMD EPYC 9R45).", "pydefect, finite-size charge corrections, 12 runs: 2 to 3 s each on 4 vCPUs, summing to 27 s.", "Its runs, timed or not, include those on the perfect crystal, and the semilocal search for the defect's structures."]}}